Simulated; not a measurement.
{"formula": "NdP3O9·3H2O", "space_group": "P-6", "property": "Bader charges", "method": {"name": "r²SCAN, with Bader's analysis of the density", "program": "our DFT code", "known_error": "In our tests on ten compounds of lanthanides with 4f in the core, our DFT code's charge on the lanthanide was 0.03 to 0.08 e higher than VASP's, and no other element's differed by more."}, "notes": ["Sites are numbered by element in the order of the structure's list, and are given only where an element's atoms differ by 0.05 e or more.", "A Bader charge is not an oxidation state: in a salt it's usually smaller, and in an alloy it also counts how the atoms share the space.", "Our own script averages the atoms' charges, and gives any maximum of the density on a bond between two like atoms of a non-metal or metalloid to those atoms.", "The remaining notes are on the crystal's structure and ground state.", "Nd is calculated as trivalent, with its 4f electrons held in the core, so their moment and levels are left out. Its PAW file is pslibrary's, regenerated with an added f projector that was set by agreement with VASP.", "The gap in r²SCAN is usually too narrow, but the 4f levels that are left out, above all Pr's and Tb's, can really lie inside a wide gap, and make the real one narrower still."], "structure": {"cell": {"a": 6.657, "c": 6.105}, "sites": [["Nd", "1a", 0, 0, 0], ["H", "6l", 0.0402, 0.4909, 0.1249], ["P", "3k", 0.3848, 0.2772, 0.5], ["O", "3j", 0.0324, 0.3977, 0], ["O", "3k", 0.4764, 0.0964, 0.5], ["O", "6l", 0.2653, 0.2595, 0.2894]], "relaxed_in": "r²SCAN", "starting_structure": "a calculated one from the Materials Project"}, "values": {"mean_charges_e": {"Nd": 2.45, "H": 0.62, "P": 3.88, "O": -1.48}, "charges_of_unlike_sites_e": {"O1": -1.23, "O2": -1.62, "O3": -1.55}, "mean_basin_volumes_Å3": {"Nd": 15.6, "H": 2.1, "P": 2.9, "O": 16.0}}, "ground_state": {"method": "r²SCAN", "program": "our DFT code", "energy_above_hull_meV_per_atom": 32, "magnetic_order_without_4f_moments": "none"}, "notes_on_the_results": {"notes": ["The basins leave out 2% of the cell, where the density is under 0.001 electrons per bohr³."]}, "run_times": {"this_property": ["Our DFT code, r²SCAN single point with Bader charges (22 atoms, 6×6×6 k-mesh): 52 s on 4 vCPUs (AMD EPYC)."]}}